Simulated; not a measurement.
{"formula": "Sr2Co2O5", "space_group": "Cc", "property": "the elastic constants, and the bulk, shear and Young's moduli", "method": {"name": "small strains, starting from the crystal as relaxed in r²SCAN+D3", "program": "our DFT code", "run_in": "r²SCAN+D3", "as_run": ["Our DFT code strained the relaxed crystal, in r²SCAN+D3."], "in_general": "The cell is strained slightly along each independent direction, its atoms are relaxed, and the elastic constants are read from the stresses, in the ground state's own method and magnetic order. The moduli are Hill's means for a dense polycrystal at 0 K. They say how a perfect crystal gives at first, and nothing of when it yields or breaks. Our DFT code, VASP or ABINIT gives the forces and stresses, and our own scripts fit the constants to them. Outside our DFT code they also relax the atoms, and they correct VASP's stress for its cutoff."}, "notes": ["Our DFT code strained the relaxed crystal, in r²SCAN+D3."], "values": {"bulk_modulus_in_GPa": 112, "shear_modulus_in_GPa": 48, "Young's_modulus_in_GPa": 126}, "structure": {"cell": {"a": 16.553, "b": 5.563, "c": 5.436, "beta": 108.91}, "sites": [["Sr", "4a", 0, 0.239, 0], ["Sr", "4a", 0.2233, 0.2587, 0.2218], ["Co", "4a", 0.1165, 0.2523, 0.6203], ["Co", "4a", 0.3608, 0.1932, 0.8314], ["O", "4a", 0.1052, 0.4827, 0.3684], ["O", "4a", 0.1185, 0.0124, 0.8538], ["O", "4a", 0.2508, 0.2927, 0.764], ["O", "4a", 0.3607, 0.1102, 0.4928], ["O", "4a", 0.468, 0.2974, 0.9855]], "relaxed_in": "r²SCAN+D3", "starting_structure": "a measured one from the Crystallography Open Database"}, "notes_on_the_results": {"notes": ["Elastic constants in GPa (atoms relaxed under strains of about 1%, x along a and y in the plane of a and b): C₁₁ = 157, C₁₂ = 93.1, C₁₃ = 76.6, C₂₂ = 171, C₂₃ = 72.0, C₃₃ = 197, C₄₄ = 51.0, C₅₅ = 48.3, C₆₆ = 57.5, C₁₅ = −18.3, C₂₅ = 7.5, C₃₅ = −1.6, C₄₆ = 3.2.", "A polycrystal, by Hill's mean: bulk modulus 112 GPa, shear modulus 48.0 GPa, Young's modulus 126 GPa, Poisson's ratio 0.31."]}, "run_times": {"this_calculation": ["Our DFT code, r²SCAN+D3 relaxation in a fixed cell for the elastic constants, 9 runs (18 atoms, 243 k-points, spin-polarised): from 1.8 min (4 steps) to 8.7 min (6 steps) on 16 vCPUs, summing to 44 min.", "Our DFT code, r²SCAN+D3 single point for the elastic constants (18 atoms, 243 k-points, spin-polarised): 43 s on 16 vCPUs (AMD EPYC).", "Together these used 12 vCPU-hours."]}}